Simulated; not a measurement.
{"formula": "C12H11CuIN3S2", "space_group": "P-1", "property": "relaxed structure and formation energy", "method": {"name": "r²SCAN+rVV10", "program": "dft", "known_error": "On molecular and organic crystals with hydrogen in our tests, none with a Hubbard U, it put 14 formation energies 0.1 eV per atom below their measured enthalpies, and made volumes 5% too small, on average. Its competing phases and elements may have used any of our builds. Put on one zero, their energies agreed within 0.13 meV per atom in nine of ten, but about one magnetic run in fifty ended in another state."}, "notes": ["The values with spin–orbit coupling rest on a further run, with no atom moved. All the others leave it out.", "The hull is built from a list of measured and predicted phases of these elements, in the same method. Most of those were relaxed by a learned potential and then loosely by DFT, which in a few left the potential's cell as it was.", "In our tests the cohesive energies of 22 transition metals missed by 0.4 eV per atom on average, and a compound carries its elements' errors in proportion.", "The formation energy leaves out zero-point energy, which matters with so much hydrogen.", "An organic compound can lie far above the hull and still keep, since its bonds change only over high barriers.", "The groups are judged by their atoms' distances, and leave out bonds to metals.", "A label such as C1 counts that element's sites, in the structure's order.", "The formation energy is relative to fcc Cu, graphite, N₂ molecules, H₂ molecules, orthorhombic S₈ and solid I₂.", "Our list of phases has no other structure of this formula, so none was compared.", "r²SCAN binds monovalent Cu in halides too weakly against divalent Cu and the metal, by 0.3 to 0.5 eV for each Cu atom in our tests against measurement. So it makes the real CuCl, CuBr and CuI unstable, and halides with less Cu too stable.", "r²SCAN+rVV10 puts Cu's and Ag's filled d levels too high, so such a compound's gap is typically 0.6 to 1.1 eV too narrow, and can close."], "values": {"formation_energy_eV_per_atom": 0.011, "energy_above_hull_meV_per_atom": 252, "cohesive_energy_eV_per_atom": 4.8, "band_gap_eV": 1.55, "gap_is_direct": true, "least_direct_gap_eV": 1.55, "density_g_per_cm3": 2.0, "volume_Å3_per_atom": 12.48, "magnetic_order": "none", "formation_energy_with_spin_orbit_eV_per_atom": 0.012, "band_gap_with_spin_orbit_eV": 1.54, "least_direct_gap_with_spin_orbit_eV": 1.54, "covalent_groups_of_non_metals_per_formula_unit": {"C10H8N2S2": 1, "C2H3N": 1}, "dimensions_of_bonding": 1, "is_polar": false, "nearest_neighbours_Å": {"C–H": 1.08, "C–N": 1.16, "C–C": 1.38, "C–S": 1.77, "Cu–N": 2.01, "Cu–I": 2.62}, "neighbours": {"Cu": "2 N at 2.01 Å (104° apart), 1 Cu at 2.52 Å and 2 I at 2.62 and 2.63 Å [CuN₂I₂ tetrahedron, angles 104 to 123°]", "C1, C2, C6 and C7": "1 H at 1.08 to 1.09 Å, 1 N at 1.34 Å and 1 C at 1.38 Å (N–C–C 123°)", "C3, C4, C10 and C12": "1 H at 1.08 Å and 2 C at 1.38 to 1.40 Å (C–C–C 119°)", "C5 and C8": "2 C at 1.39 to 1.40 Å (118 to 119° apart) and 1 S at 1.77 Å", "C9": "3 H at 1.09 Å and 1 C at 1.44 Å", "C11": "1 N at 1.16 Å and 1 C at 1.44 Å (N–C–C 179°)", "N1 and N2": "2 C at 1.34 Å (117° apart) and 1 Cu at 2.01 Å", "N3": "1 C at 1.16 Å", "H1, H2, H3, H4, H5, H6, H7, H8, H9, H10 and H11": "1 C at 1.08 to 1.09 Å", "S1 and S2": "1 C at 1.77 Å and 1 S at 2.03 Å (C–S–S 104 to 106°)", "I": "2 Cu at 2.62 and 2.63 Å (57° apart)"}, "shortest_distances_of_other_pairs_Å": {"Cu–C": 2.91}, "lowest_mixture_of_other_formulas": [{"formula": "C", "share_of_atoms": 0.394}, {"formula": "(NH4)2S", "space_group": "Fm-3m", "share_of_atoms": 0.29, "formation_energy_eV_per_atom": -0.377, "structure_is_from": "OQMD"}, {"formula": "NH4I", "space_group": "P4/nmm", "share_of_atoms": 0.2, "formation_energy_eV_per_atom": -0.499, "structure_is_from": "the Materials Project"}, {"formula": "CuS", "space_group": "R-3m", "share_of_atoms": 0.067, "formation_energy_eV_per_atom": -0.291, "structure_is_from": "our own calculations"}, {"formula": "C3H6N6", "space_group": "P2_1/c", "share_of_atoms": 0.028, "formation_energy_eV_per_atom": -0.23}, {"formula": "(NH4)2S5", "space_group": "P2_1/c", "share_of_atoms": 0.021, "formation_energy_eV_per_atom": -0.3, "structure_is_from": "the Materials Project"}], "energy_above_that_mixture_meV_per_atom": 252}, "structure": {"cell": {"a": 8.606, "b": 8.742, "c": 10.524, "alpha": 94.1, "beta": 97.37, "gamma": 106.29}, "sites": [["Cu", "2i", 0.0424, 0.4697, 0.1122], ["C", "2i", 0.0953, 0.8436, 0.7954], ["C", "2i", 0.1129, 0.6286, 0.6655], ["C", "2i", 0.1405, 0.9468, 0.7041], ["C", "2i", 0.157, 0.7221, 0.568], ["C", "2i", 0.1696, 0.8854, 0.587], ["C", "2i", 0.3232, 0.7287, 0.2587], ["C", "2i", 0.3542, 0.4767, 0.2617], ["C", "2i", 0.4342, 0.3007, 0.6214], ["C", "2i", 0.4404, 0.7624, 0.9801], ["C", "2i", 0.4725, 0.7978, 0.3366], ["C", "2i", 0.5031, 0.1801, 0.136], ["C", "2i", 0.4949, 0.4654, 0.6603], ["N", "2i", 0.0798, 0.686, 0.7777], ["N", "2i", 0.2629, 0.5709, 0.221], ["N", "2i", 0.4568, 0.1346, 0.2286], ["H", "2i", 0.0681, 0.8876, 0.8866], ["H", "2i", 0.1024, 0.5014, 0.6549], ["H", "2i", 0.1488, 0.0723, 0.7241], ["H", "2i", 0.1807, 0.6684, 0.4791], ["H", "2i", 0.2476, 0.8025, 0.2241], ["H", "2i", 0.3034, 0.3494, 0.2305], ["H", "2i", 0.3451, 0.647, 0.9569], ["H", "2i", 0.4282, 0.5486, 0.6309], ["H", "2i", 0.3887, 0.8479, 0.0272], ["H", "2i", 0.457, 0.2523, 0.9541], ["H", "2i", 0.4873, 0.0737, 0.6378], ["S", "2i", 0.2225, -0.0001, 0.4591], ["S", "2i", 0.2392, 0.2287, 0.5253], ["I", "2i", 0.1047, 0.3075, 0.9143]], "relaxed_in": "r²SCAN+rVV10", "before_relaxation": {"source": "a measured one from the Crystallography Open Database", "space_group": "P-1", "cell": {"a": 8.745, "b": 8.955, "c": 10.636, "alpha": 94.48, "beta": 96.63, "gamma": 106.11}, "sites": [["Cu", "2i", 0.0456, 0.4678, 0.1124], ["C", "2i", 0.0822, 0.8445, 0.792], ["C", "2i", 0.1051, 0.6389, 0.6628], ["C", "2i", 0.1314, 0.9459, 0.7047], ["C", "2i", 0.1546, 0.7319, 0.5706], ["C", "2i", 0.1681, 0.8913, 0.5911], ["C", "2i", 0.3242, 0.7259, 0.2593], ["C", "2i", 0.3578, 0.4828, 0.2658], ["C", "2i", 0.4355, 0.2978, 0.6254], ["C", "2i", 0.4527, 0.7526, 0.975], ["C", "2i", 0.472, 0.796, 0.3324], ["C", "2i", 0.4929, 0.1798, 0.137], ["C", "2i", 0.494, 0.4579, 0.6602], ["N", "2i", 0.0676, 0.6908, 0.7732], ["N", "2i", 0.2648, 0.5715, 0.2249], ["N", "2i", 0.4516, 0.129, 0.2234], ["H", "2i", 0.0571, 0.885, 0.8697], ["H", "2i", 0.0967, 0.5308, 0.6476], ["H", "2i", 0.1401, 0.0538, 0.7227], ["H", "2i", 0.1795, 0.6888, 0.4938], ["H", "2i", 0.261, 0.7912, 0.2318], ["H", "2i", 0.319, 0.3729, 0.2422], ["H", "2i", 0.3392, 0.6917, 0.9548], ["H", "2i", 0.4331, 0.5255, 0.6335], ["H", "2i", 0.465, 0.8363, 0.0438], ["H", "2i", 0.4831, 0.3161, 0.9978], ["H", "2i", 0.4907, 0.0936, 0.6468], ["S", "2i", 0.2281, 0.0036, 0.4671], ["S", "2i", 0.242, 0.2263, 0.5339], ["I", "2i", 0.1043, 0.3173, 0.91]]}}, "measured": ["Measured at 220 K: a = 8.745 Å, b = 8.955 Å, c = 10.636 Å, α = 94.48°, β = 96.63° and γ = 106.11° (Blake et al., Chemical Communications, 2001; COD 7114773). The relaxed volume is 5.2% smaller. In the measured cell, the relaxed fractional coordinates put every atom but H within 0.17 Å of its measured place, and every H within 0.71 Å. A measured place of H is often rough, above all where it was found with X-rays, which hardly see H and put it too near the atom that it is bonded to. One C atom's nearest N in the measured crystal lies at 1.11 Å, and in the relaxed one those two lie 1.15 Å apart. Either the calculation or the measurement may be at fault, since published coordinates are often much less sure than the cell."], "notes_on_the_results": {"notes": ["DFT reaches this structure both by itself and after a learned potential has taken the relaxation's first steps. No distortion of lower symmetry was looked for, except any that an order of spins or orbitals brings, so the crystal may be unstable against one.", "Its volume ends 5% smaller than in the measured structure from which it began. The calculation leaves out thermal and zero-point expansion.", "Through its 2 N and 2 I, Cu shares an edge with 1 Cu. That count leaves out C and S.", "The strongest bonds, judged by their lengths, form chains and separate C₂H₃N groups, and the shortest contact between those is N–H at 2.49 Å. Between atoms other than H it is C–C at 3.23 Å.", "The CuS in the mixture lies 8 meV per atom below a measured form, which is in space group P6_3/mmc (COD 9009723).", "No moments survive from a start with parallel spins.", "The band gap is direct, at the zone-boundary point k = (−0.5, 0.5, 0.5). The valence bands are as high at the zone-boundary point k = (0, 0.5, −0.5), to within 0.01 eV. Here k is in the reciprocal axes of the conventional cell."]}, "run_times": {"relaxation_and_ground_state": ["The learned potential PET-MAD, first guess at the structure, which DFT may not use (60 atoms): 46 s on 4 vCPUs (AMD EPYC).", "r²SCAN+rVV10 single point, 3 runs (60 atoms): from 10 s (12 k-points) to 28 s (12 k-points, spin-polarised) on 16 vCPUs (AMD EPYC), summing to 59 s.", "r²SCAN+rVV10 relaxation, 5 runs (60 atoms): from 18 s (18 k-points, 2 steps) to 82 s (18 k-points, 15 steps) on 16 vCPUs (AMD EPYC), summing to 4.0 min.", "r²SCAN+rVV10 single point with band energies, 2 runs (60 atoms, 18 k-points): 27 s (bands at 47 k-points) and 42 s (bands at 94 k-points) on 16 vCPUs (AMD EPYC).", "r²SCAN+rVV10+SOC single point with band energies (60 atoms, 12 k-points, bands at 14 k-points): 33 s on 16 vCPUs (AMD EPYC).", "Together these used 1.8 vCPU-hours."]}}